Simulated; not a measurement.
{"formula": "LaAlO3", "space_group": "I4/mcm", "property": "relaxed structure and formation energy", "method": {"name": "r²SCAN", "program": "dft", "known_error": "On oxides and halides in our tests, it missed measured formation enthalpies by 0.07 eV per atom and volumes by 1% on average. Its competing phases and elements may have used any of our builds. Put on one zero, their energies agreed within 0.13 meV per atom in nine of ten, but about one magnetic run in fifty ended in another state."}, "notes": ["A learned potential took the relaxation's first steps, and DFT finished it. No distortion of lower symmetry was looked for, except any that an order of spins or orbitals brings, so the crystal may be unstable against one.", "The hull is built from a list of measured and predicted phases of these elements, in the same method. Most of those were relaxed by a learned potential and then loosely by DFT, which in a few left the potential's cell as it was.", "A label such as O1 counts that element's sites, in the structure's order.", "The formation energy is relative to double hcp La, fcc Al and O₂ molecules.", "The gap in r²SCAN is typically 20 to 30% too narrow, by our tests."], "values": {"formation_energy_eV_per_atom": -3.617, "energy_above_hull_meV_per_atom": 0, "cohesive_energy_eV_per_atom": 6.83, "band_gap_eV": 4.06, "gap_is_direct": false, "least_direct_gap_eV": 4.16, "density_g_per_cm3": 6.52, "volume_Å3_per_atom": 10.9, "magnetic_order": "none", "dimensions_of_bonding": 3, "is_polar": false, "nearest_neighbours_Å": {"Al–O": 1.9, "La–O": 2.55}, "neighbours": {"La": "12 O (4 at 2.55, 4 at 2.68 and 4 at 2.82 Å) [LaO₁₂ cuboctahedron]", "Al": "6 O at 1.90 Å [AlO₆ octahedron]", "O1": "2 Al at 1.90 Å (180° apart) and 4 La at 2.68 Å", "O2": "2 Al at 1.90 Å (169° apart) and 4 La (2 at 2.55 and 2 at 2.82 Å)"}, "shortest_distances_of_other_pairs_Å": {"La–Al": 3.28, "La–La": 3.79, "Al–Al": 3.79}, "lowest_mixture_of_other_formulas": [{"formula": "La4Al2O9", "space_group": "P2_1/c", "share_of_atoms": 0.75, "formation_energy_eV_per_atom": -3.627, "structure_is_from": "the Materials Project"}, {"formula": "Al2O3", "space_group": "R-3c", "share_of_atoms": 0.25, "formation_energy_eV_per_atom": -3.308, "structure_is_from": "the Materials Project"}], "energy_above_that_mixture_meV_per_atom": -69}, "measured": ["Measured at an unlisted temperature, in space group R-3c: a = 5.360 Å and c = 13.086 Å (Journal of Physics: Condensed Matter 12, 349, 2000; COD 1521190). The relaxed volume is 0.4% larger. The relaxed crystal is more symmetric than the measured one: its cell's shape differs by strains of up to 0.4%, and its atoms are displaced by up to 0.15 Å.", "The measured band gap is 5.6 eV, an indirect gap, at room temperature, from Tauc plots, on a single crystal, for the crystal whose published structure has space group R-3c (Nepomniashchaia et al., Optical Materials Express, 2022).", "The measured bulk modulus is 190 GPa, for the crystal whose published structure has space group R-3c (quoted by Tsujimoto et al., Scientific Reports, 2016).", "The measured pressure of the first change of structure is 14.8 GPa, to the cubic perovskite, by x-ray diffraction, on a single crystal, for the crystal whose published structure has space group R-3c (Guennou et al., arXiv:1105.1276, 2011).", "The measured thermal conductivity of the lattice is 11.5 W/(m K), near room temperature, by the heated-bar method, on a single crystal, for the crystal whose published structure has space group R-3c (Stanimirovic et al., Journal of Materials Research, 2001).", "The measured static permittivity is 24, at room temperature, from the impedance's dependence on length, on a single crystal, for the crystal whose published structure has space group R-3c (Cohn et al., arXiv:cond-mat/0411085, 2004).", "The measured refractive index is 2, for light of 1,240 nm, by spectroscopic ellipsometry, on a single crystal, for the crystal whose published structure has space group R-3c (Nepomniashchaia et al., Optical Materials Express, 2022).", "The measured quadrupole coupling of its La atoms is 7.1 ± 0.4 MHz, for ¹³⁹La, by nuclear magnetic resonance, on a powder, for the crystal whose published structure has space group R-3c (Spencer Noakes, thesis, 2013).", "The measured isotropic chemical shift of its O atoms is 170.2 ppm, relative to liquid water, for the crystal whose published structure has space group R-3c (quoted by Fernandes et al., RSC Advances, 2018).", "A measured gap includes the effects of vibrations and of spin–orbit coupling, which usually narrow it, and an optical one is lower again by the exciton's binding. Where the gap is indirect, a value that isn't said to be direct or indirect may be the lowest direct gap.", "Measured on LaAlO3 (perovskite, R-3c): band gap 5.6 eV.", "Measured on LaAlO3 (R-3c): band gap 5.6 eV (single crystal, optical measurement).", "Measured on LaAlO3 (amorphous): band gap 5.6 eV.", "Measured on LaAlO3 (perovskite, R-3c): density 6.532 g/cm³ (from unit-cell volume).", "Measured on LaAlO3 (pseudocubic perovskite, R-3c): density 6.51 g/cm³ (single crystal, 298 K).", "Measured on La2Al2O6 (R-3c): formation enthalpy -3588 kJ/mol (298 K).", "Measured on LaAlO3 (perovskite, R-3c): formation enthalpy -1801.6 kJ/mol (298 K).", "Measured on LaAlO3 (Pm-3m): volume 11.08 Å³/atom (diffraction).", "Measured on LaAlO3 (Pm-3m): volume 11.11 Å³/atom (diffraction)."], "structure": {"cell": {"a": 5.353, "c": 7.608}, "sites": [["La", "4b", 0, 0.5, 0.25], ["Al", "4c", 0, 0, 0], ["O", "4a", 0, 0, 0.25], ["O", "8h", 0.225, 0.725, 0]], "relaxed_in": "r²SCAN", "before_relaxation": {"source": "a calculated one from the Materials Project", "space_group": "I4/mcm", "cell": {"a": 5.347, "c": 7.601}, "sites": [["La", "4b", 0, 0.5, 0.25], ["Al", "4c", 0, 0, 0], ["O", "4a", 0, 0, 0.25], ["O", "8h", 0.2235, 0.7235, 0]]}}, "notes_on_the_results": {"notes": ["Through its 12 O, La shares faces with 6 La and 8 Al, and corners with 12 La. Through its 6 O, Al shares faces with 8 La, and corners with 6 Al (Al–O–Al 169 to 180°).", "Another structure of this formula, a measured one (COD 1521190) in space group R-3c, is level with the crystal, and has nearly the same volume.", "No moments survive from a start with parallel spins.", "The band gap is indirect, from the zone-boundary point k = (0, 0, 1) to Γ. The least direct gap lies at Γ. Here k is in the reciprocal axes of the conventional cell."]}, "run_times": {"relaxation_and_ground_state": ["The learned potential PET-MAD, first guess at the structure, which DFT may not use (10 atoms): 10 s on 4 vCPUs (Intel Xeon).", "r²SCAN single point, 2 runs (10 atoms): 5 s (7×7×7 k-mesh) and 6 s (75 k-points, spin-polarised) on 4 vCPUs (AMD EPYC).", "r²SCAN relaxation (10 atoms, 75 k-points, 8 steps): 7 s on 4 vCPUs (AMD EPYC).", "r²SCAN single point with band energies, 2 runs (10 atoms, 75 k-points): 4 s (bands at 6 k-points) and 5 s (bands at 60 k-points) on 4 vCPUs (AMD EPYC).", "Together these used 2.5 vCPU-minutes."]}}